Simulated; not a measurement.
{"formula": "Ti3CoC", "space_group": "Cmcm", "property": "magnetocrystalline anisotropy and orbital moments", "method": {"name": "r²SCAN with spin–orbit coupling, in the projected form, by second variation, summed by tetrahedra", "program": "dft", "known_error": "On 20 ferromagnetic metals in our tests, given their measured structures and orders, it had the measured easy direction for 16 and the anisotropy constant within a factor of two for 10, but another order can reverse its sign. r²SCAN has no unique form for spins that can tilt. On 60 random magnets with small cells, in the DFT code but with smearing, older PAW data and coarser k-meshes, the spin–orbit part in its multicollinear form, which we trust less, differed from the projected form's by a median of 21%, and had the other sign for 6. In the projected form, second variation came within 10% of self-consistent runs for 56 of the 58 of those that had both."}, "notes": ["The anisotropy is for 0 K, and includes the dipolar energy. We haven't tested the orbital moments against measurements.", "An element's sites are numbered as they come in the structure.", "The remaining notes are on the crystal's structure and ground state.", "r²SCAN puts the magnetic metals Cr, Fe and Co too low in energy beside many of their compounds, so one that has been made can seem unstable, most of all where that element is among its competing phases.", "r²SCAN can give a metal moments that are too large, or that the real one lacks, and can choose the wrong order."], "values": {"anisotropy_constant_MJ_per_m3": 0.028, "anisotropy_energy_meV_per_magnetic_atom": 0.011, "easy_axis": "c", "hard_axis": "a", "direction_is_clear_of_the_k_point_error": true, "orbital_moments_μB": {"spins along c": {"Ti1": -0.007, "Ti2": -0.003, "Co": 0.036}, "spins along b": {"Ti1": -0.001, "Ti2": -0.005, "Co": 0.036}}}, "structure": {"cell": {"a": 3.047, "b": 10.456, "c": 8.21}, "sites": [["Ti", "4c", 0, 0.0641, 0.25], ["Ti", "8f", 0, 0.3684, 0.061], ["Co", "4c", 0, 0.749, 0.25], ["C", "4a", 0, 0, 0]], "relaxed_in": "r²SCAN", "starting_structure": "a calculated one from the Alexandria database"}, "ground_state": {"method": "r²SCAN", "program": "dft", "energy_above_hull_meV_per_atom": 86, "magnetic_order": "antiferromagnetic"}, "notes_on_the_results": {"notes": ["In the calculated order, spins are parallel out to 4.38 Å, and opposed in all of the Co–Co pairs at 5.45 Å and in none at 6.09 Å. The real crystal's pattern can be another.", "Spin–orbit coupling is added to the collinear state by second variation. In r²SCAN the spin moments within atomic spheres are Ti1 ±0.10, Ti2 ±0.13, Co ±0.90 μB.", "The easiest direction is c. Spins along b cost 0.0114 meV per magnetic atom more, and along a, the hardest, 0.0590. The barrier between the first two is K = 0.0279 MJ/m³, to within about 0.0036 from the k-points and how they are summed.", "In meV per magnetic atom, the energy along b less that along c is made of +0.0103 from spin–orbit coupling in second variation with smearing, +0.0010 from removing the smearing and +0.0001 from the dipolar fields between the atoms (without a sample's shape). Half the change in each element's spin–orbit energy is Ti +0.0015, Co +0.0087, C +0.0001. That splits what two elements cause together equally between them, and would add up to the first part if second order were exact.", "Orbital moments are means over a site's atoms, projected on orthogonalised (Löwdin) atomic orbitals, in second variation, and positive where parallel to the atom's spin.", "The dipolar part is summed over the spin density of the run without spin–orbit coupling. It leaves out each atom's field on itself, taking an atom to be all the points that lie nearest to it.", "In its projected form, r²SCAN sees the spin density only along the direction that is being tested, so a tilt of the spins away from that direction has no exchange field.", "The finest k-mesh has 1,296 points. The directions' energies are summed on it by tetrahedra, which have no smearing but converge more slowly with the k-mesh. The density, the spin and orbital moments and the elements' shares have a Gaussian smearing of 0.1 eV. The PAW data and the cutoff, of 561 eV, are the defaults of the DFT code."]}, "run_times": {"this_property": ["r²SCAN single point (20 atoms, 162 k-points, spin-polarised): 33 s on 8 vCPUs (Intel Xeon).", "NumPy and SciPy, dipolar sum over the spin density: 7 s on 8 vCPUs (Intel Xeon).", "r²SCAN single point with force-theorem magnetic anisotropy, continued from the converged state (20 atoms, 162 k-points, 1,296-point k-mesh for the non-self-consistent bands, spin-polarised): 7.0 min on 8 vCPUs (Intel Xeon).", "Together these used 62 vCPU-minutes."]}}